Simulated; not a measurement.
{"step": "O–H → H on another O, sought towards the channel's middle, in a cell of charge +1", "site": "one of the stack's own O atoms", "place": "4.4 Å into the amorphous InGaZnO₄ from interface 2, amorphous InGaZnO₄ over amorphous SiO₂", "stack": "amorphous SiO₂ on amorphous InGaZnO₄ (model 2)", "series": ["a proton's hop in amorphous InGaZnO₄, towards the channel's middle, in a stack of amorphous SiO₂ on amorphous InGaZnO₄ (model 2), by its depth at interface 2, amorphous InGaZnO₄ over amorphous SiO₂"], "model": "The clean cell has 245 atoms and is 11.0 × 11.0 Å in the plane. It repeats 14 Å of amorphous InGaZnO₄ and 13 Å of amorphous SiO₂, with no vacuum. The periodic stack has 14 Å of amorphous InGaZnO₄ and 13 Å of amorphous SiO₂, with two abrupt interfaces and no hydrogen. Both glasses were melted and quenched together, with walls to keep their cations from mixing, on the learned potential NEP89, and then annealed on the learned potential PET-MAD, while a restraint kept the layers from polarising along the normal. This one was chosen from 8 that r²SCAN relaxed, by their energies, gaps, built-in fields and odd coordinations. r²SCAN aged it by keeping whichever of 280 local disturbances lowered it, and relaxed its atoms and its period at a fixed area. It is one model of many possible local structures.", "method": "Plane-wave PAW DFT in our DFT code, with waves that fade out about a cutoff of 510 eV and end at 561, the one k-point (¼, ¼, ¼) and 0.01 eV of Gaussian smearing. A model of springs sketched routes for this step, with its possible partners and the sides from which they meet. A learned potential followed those, and proposed 3 routes. The meta-GGA r²SCAN took a single point at each one's top, and relaxed the ends of the lowest 1, with all atoms free in a fixed lattice. It ran a climbing-image nudged elastic band of five inner images on 1 of them. The screened hybrid HSE06 then relaxed that route's ends and band again. The values in the double range-separated hybrid HISS are single points on HSE06's structures. A charge's periodic images are removed by this study's own solution of Komsa and Pasquarello's model for layered dielectrics. A band edge is the bulk's in the same functional, lined up by the potential in its layer. Every functional's start, top and end were solved with a search for lower electronic states. This is one step at one site of one model, and another mechanism can be lower. The energies have no vibrations, tunnelling or temperature.", "known_errors": "Against 10 measured activation energies of H₂'s reaction with dangling bonds and of the H's loss, with zero-point terms, HSE06 was 0.35 eV off on average (16% of their size). That missed our marks, but beat predicting no change between like cases. The others' mean misses were: HISS 0.36 eV (17%), r²SCAN 0.39 eV (18%). At the Si and Ge of a channel, its barriers counted from H₂ in the gas were on average 0.33 eV too low (21%), and its energies to free an H atom 0.48 eV too high (18%). Some of the measured barriers count from H₂ dissolved in the oxide, which could move that first error by 0.1 eV (6%) either way. Those are all in Si, SiGe, SiC or SiO₂, and no other material's, passivant's or step's energy was checked. In 162 cases drawn at random, a wider search from another seed found a top over 0.1 eV lower in r²SCAN for 11, by up to 1.05 eV (65% of its barrier). In 124 cases, VASP's r²SCAN barrier on the same structures differed by 0.01 eV on average (0.9%).", "notes": ["In r²SCAN the end lies under 0.03 eV below the top, and so is hardly a minimum.", "The two paths differ in whether Zn59–O109 and In40–O214 change, so some of the functionals' spread may come from that."], "conventions": "The reaction energy is the end's less the start's. Each is this route's own local minimum, with the reactants or the products side by side, and their lowest form can lie well under it. Atoms keep their numbers in the clean stack, but for added ones and the site's own H, which follow those, and z runs across the layers. Each near atom is given in one periodic image, so a bond may cross the cell's edge. An IAO charge is an atom's charge in our DFT code's intrinsic atomic orbitals. This thin cell's gap is wider than the bulk's, so it can hold a carrier on atoms that it would leave in a thick layer.", "bonds_in_HSE06": {"broken": ["In25–O109", "Zn59–O109", "O73–H246"], "formed": ["In40–O214", "Zn57–O88", "O109–H246"]}, "barrier_eV": {"HSE06": 0.91, "HISS": 0.95, "r²SCAN": 0.93}, "reverse_barrier_eV": {"HSE06": 0.03, "HISS": 0.06, "r²SCAN": 0.01}, "reaction_energy_eV": {"HSE06": 0.88, "HISS": 0.89, "r²SCAN": 0.92}, "agreement_of_the_functionals": {"spread_of_the_barrier": "0.04 eV, or 4% of HSE06's barrier", "all_give_the_reaction_energy_one_sign": true}, "paths": {"HSE06": {"distance_along_it_angstrom": [0.0, 0.55, 1.13, 1.71, 2.27, 2.84, 3.14], "uncorrected_energy_eV": [0.0, 0.1, 0.4, 0.62, 0.69, 0.9, 0.87], "lengths_angstrom": {"In25–O109": [2.18, 2.18, 2.19, 2.22, 2.29, 2.45, 2.55], "In40–O214": [2.75, 2.52, 2.43, 2.37, 2.36, 2.34, 2.33], "Zn57–O88": [2.98, 2.61, 2.33, 2.24, 2.22, 2.19, 2.18], "Zn59–O109": [2.3, 2.36, 2.44, 2.57, 2.61, 2.82, 2.8], "O73–H246": [1.0, 0.98, 0.96, 0.97, 0.99, 1.26, 1.5], "O109–H246": [3.26, 3.11, 2.61, 2.04, 1.66, 1.16, 1.03]}}, "r²SCAN": {"distance_along_it_angstrom": [0.0, 0.53, 1.11, 1.67, 2.2, 2.73, 2.99], "uncorrected_energy_eV": [0.0, 0.12, 0.4, 0.62, 0.71, 0.93, 0.91], "lengths_angstrom": {"In25–O109": [2.18, 2.18, 2.2, 2.23, 2.31, 2.45, 2.53], "Zn57–O88": [2.94, 2.57, 2.33, 2.25, 2.22, 2.2, 2.19], "O73–H246": [1.0, 0.98, 0.97, 0.97, 1.0, 1.28, 1.5], "O109–H246": [3.27, 3.06, 2.56, 2.03, 1.65, 1.15, 1.04]}}}, "hydrogen's_vibrations_in_r²SCAN": {"moving_atoms_with_all_others_held": ["H246"], "harmonic_modes_per_cm": {"start": [876, 1252, 2857], "top": [293, 1191, 1654], "end": [1015, 1439, 2228]}, "note": "The top's unstable mode needs atoms that are held here, so it isn't among these, and the top's zero-point term keeps a mode too many.", "zero_point_energy_to_add_eV": {"barrier": {"H": -0.114, "D": -0.081}, "reverse_barrier": {"H": -0.096, "D": -0.068}, "reaction_energy": {"H": -0.019, "D": -0.013}}}, "rates": {"about": "Estimates as (kT/h) exp(−barrier/kT), with any zero-point term above, and with no entropy or tunnelling. They are for atoms that already lie as at that end, so the supply of a reactant isn't in them. A barrier under 0.15 eV has none, nor has a path with no top between its ends, or an end that is held or that lies over a dip. The isotope ratio is from the harmonic partition functions of the modes above. An error of 0.1 eV is a factor of 18 at 125 °C, and of 6 at 400 °C.", "forward at 125 °C": {"log10_per_second": {"HSE06": 2.8, "HISS": 2.3, "r²SCAN": 2.6}, "spread_in_decades": 0.5, "rate_over_that_with_D_for_every_moving_H": 2.3}, "forward at 400 °C": {"log10_per_second": {"HSE06": 7.2, "HISS": 6.9, "r²SCAN": 7.0}, "spread_in_decades": 0.3, "rate_over_that_with_D_for_every_moving_H": 1.5}}, "electrons_in_HSE06": {"gap of amorphous InGaZnO₄, eV": 2.62, "start": {"iao_charges": {"H246": 0.37, "O73": -0.74, "O109": -0.88}}, "top": {"iao_charges": {"H246": 0.35, "O73": -0.81, "O109": -0.8}}, "end": {"iao_charges": {"H246": 0.35, "O73": -0.83, "O109": -0.78}}}, "ends_in_HSE06": {"start": [{"atom": "H246", "bonds_angstrom": {"O73": 1.001}}, {"atom": "O73", "bonds_angstrom": {"H246": 1.001, "Ga2": 1.896, "In25": 2.198}, "bond_angles_degrees": [107.5, 109.2, 133.1]}, {"atom": "O109", "bonds_angstrom": {"Ga3": 1.891, "In25": 2.182, "In38": 2.222, "Zn59": 2.299}, "bond_angles_degrees": [88.2, 92.8, 93.0, 118.1, 128.6, 131.8]}], "end": [{"atom": "H246", "bonds_angstrom": {"O109": 1.026}}, {"atom": "O73", "bonds_angstrom": {"Ga2": 1.833, "In25": 2.072}, "bond_angles_degrees": [150.5]}, {"atom": "O109", "bonds_angstrom": {"H246": 1.026, "Ga3": 1.908, "In38": 2.206}, "bond_angles_degrees": [95.5, 97.0, 104.1]}]}, "near_atoms_in_HSE06_angstrom": {"start": {"H246": [0.02, 1.9, -0.86], "O109": [0.19, -0.62, 1.2], "O73": [0.44, 1.05, -1.19], "In25": [1.9, 0.4, 0.32], "Ga3": [-1.62, -0.12, 1.37], "Ga2": [-0.82, 0.11, -2.26], "O84": [-0.14, -1.72, -1.58], "In38": [-0.32, -2.65, 0.44], "O133": [-2.76, 0.8, 0.21], "O65": [-2.29, -1.7, 0.42], "O80": [-1.16, 1.47, 2.41], "O110": [1.54, 2.39, 1.56], "Ga1": [-0.3, 2.89, 1.61], "O119": [2.68, 0.14, 2.34], "O71": [1.49, -2.9, 1.49], "O225": [-1.91, 1.72, -2.54], "Zn59": [1.61, -1.46, 2.8], "O88": [-0.73, 3.23, -0.12], "Zn51": [-2.49, 2.75, -0.83], "O239": [3.38, 1.83, -0.37], "O127": [-2.22, -0.65, 3.11], "Ga12": [-0.71, 0.26, 3.88], "O68": [-0.31, -0.57, -3.95], "O135": [2.96, 0.84, -2.92], "O214": [-0.97, 4.25, 2.66], "In40": [-2.53, 2.94, 4.52], "Zn57": [-1.5, -5.36, 1.46]}, "top, those over 0.1 Å from the start": {"H246": [0.0, 0.0, 0.0], "O109": [0.0, -0.59, 0.99], "O73": [0.39, 0.7, -0.97], "In25": [2.1, 0.42, 0.24], "Ga3": [-1.79, -0.17, 1.45], "O84": [-0.23, -1.89, -1.6], "O65": [-2.41, -1.74, 0.48], "Zn59": [1.82, -1.54, 2.92], "O88": [-1.08, 3.63, 0.18], "O214": [-1.02, 4.14, 2.85], "In40": [-2.38, 3.02, 4.38], "Zn57": [-1.52, -5.57, 1.36]}, "end, those over 0.1 Å from the start": {"H246": [-0.03, -0.11, 0.15], "O109": [-0.04, -0.62, 1.04], "O73": [0.45, 0.72, -1.0], "In25": [2.12, 0.43, 0.19], "Ga3": [-1.85, -0.18, 1.48], "O84": [-0.22, -1.9, -1.58], "In38": [-0.41, -2.72, 0.46], "O65": [-2.42, -1.75, 0.49], "O119": [2.63, 0.14, 2.24], "Zn59": [1.83, -1.54, 2.9], "O88": [-1.09, 3.62, 0.19], "O239": [3.43, 1.92, -0.4], "O127": [-2.24, -0.73, 3.21], "O214": [-1.03, 4.13, 2.85], "In40": [-2.39, 3.01, 4.38], "Zn57": [-1.54, -5.6, 1.35]}}, "run_times": ["r²SCAN relaxation in our DFT code (245 atoms): 64 s on 16 vCPUs (AMD EPYC).", "r²SCAN single point with a search for lower states in our DFT code, 4 runs (245 to 246 atoms): 119 to 265 s each on 16 vCPUs (AMD EPYC, Intel Xeon).", "sketches of the reaction's routes from a model of springs: 4 s on 2 vCPUs (AMD EPYC).", "searches for saddles and their ends with a learned potential, and not DFT (246 atoms): 36 s on one shared H100.", "r²SCAN single point in our DFT code, 3 runs (246 atoms): 50 to 63 s each on 16 vCPUs (AMD EPYC).", "r²SCAN relaxation of a reaction's end in our DFT code, 2 runs (246 atoms): 137 to 140 s each on 16 vCPUs (AMD EPYC, Intel Xeon).", "r²SCAN elastic band in our DFT code (246 atoms): 782 s on 16 vCPUs (AMD EPYC).", "HSE06 relaxation in our DFT code (245 atoms): 499 s on 16 vCPUs (AMD EPYC).", "HSE06 single point with a search for lower states in our DFT code, 3 runs (245 to 246 atoms): 34 to 36 s each on one H200.", "HSE06 relaxation of a reaction's end in our DFT code (246 atoms): 27 s on one H100.", "HSE06 relaxation of a reaction's end in our DFT code (246 atoms): 22 s on one H200.", "HSE06 elastic band in our DFT code (246 atoms): 91 s on one H200.", "HSE06 single point with a search for lower states in our DFT code (246 atoms): 37 s on one H100.", "HISS single point with a search for lower states in our DFT code, 3 runs (245 to 246 atoms): 53 to 61 s each on one H200.", "HISS single point with a search for lower states in our DFT code (246 atoms): 64 s on one H100.", "r²SCAN displacements of hydrogen in our DFT code, 3 runs (246 atoms): 189 to 279 s each on 16 vCPUs (AMD EPYC)."]}